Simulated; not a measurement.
{"what": "The passage of one Pd atom through graphene with a trivacancy.", "series": ["Metals through graphene with a trivacancy (the metal changes)", "Pd through openings in graphene (the opening changes)"], "method": "Plane-wave PAW DFT in our DFT code, with a smooth cutoff about 390 eV, Gaussian smearing of 0.05 eV, a dipole correction and a search for lower electronic states at each minimum and top. Structures, and every value that names no other method, are from r²SCAN+rVV10 on a shifted 2×2 k-mesh, at its own lattice constant. The values of HSE06+rVV10, rev-vdW-DF2, RPBE are single points at those structures, and not their own minima or saddles. HSE06's rVV10 has our DFT code's own fitted damping. RPBE has no dispersion. Each value under energies includes the change that r²SCAN+rVV10 gave on a shifted 4×4 k-mesh. The periodic cell is neutral, with one guest, and the sheet free-standing, with no substrate, metal film or field. Energies are static, with no zero-point or thermal terms, and with collinear spin and no spin–orbit coupling.", "search": "The learned potential PET-MAD-S 1.6 proposed the structures: it dropped the atom on up to ten spots of each face (or of one, where they're alike) and put it at 16 random places in the sheet, all within 2.9 Å of the defect's middle. The minima and tops given here were then relaxed in r²SCAN+rVV10, with every atom free and the cell fixed, the tops by a climbing elastic band. The atom was also dropped into the widest channel in r²SCAN+rVV10 itself. The path is the lowest over all those hops, which may be joined through copies by symmetry. Hops that looked far lower than the highest weren't climbed. No path was tried on which the atom stays behind in place of one of the sheet's, so a lower route may exist.", "lab_check": "The barriers are unchecked, as we found no measured one for a metal's passage through a known opening. Against related measurements, mostly on supported sheets or bulk crystals, r²SCAN+rVV10 missed two of our marks. Taking a top under the free atom's energy plus 0.3 eV as passable, it gave 4 of 5 reported outcomes (3 of them inferred with DFT's help), but not the only one that was blocked, Au at bilayer silica. For K on graphene it gave a binding 46% (0.46 eV) stronger, and a height just over 7% lower, than those on graphite, against marks of 25% and 7%. It met our marks on 6 bond lengths in graphene's holes (1.2% off on average; 4 are EXAFS fits of N-doped carbon powders) and on adatoms' sites and magnetism (5 of 6 right, but not Co's site).", "known_errors": "The search can miss a lower path or minimum. A second one, with other random starts and twice the effort, moved 5 of 58 random cases' barriers by over 0.1 eV: one down by 0.4 eV (53%), and four up by 8 to 14%. Another learned potential led DFT to a barrier over 0.1 eV lower in 2 of 27 (by 4 to 5%), and to such a deeper minimum in 1 of 28 (by 7% of its binding). Cells about twice as large moved 10 barriers by 0.05 eV on average (1.5% of their mean, but 45% of the smallest), and their binding energies by up to 7%, though the cases that depend most on the k-mesh weren't among them. In 4 cases VASP, on the same structures, differed by up to 0.02 eV in the barrier (at most 8%) and up to 0.13 eV in the binding energy (29% of that one).", "definitions": "A minimum counts if the guest has pulled none of the sheet's atoms from its place and lies within 3.7 Å of the defect's axis, or else only where no other was found. A landing is the lowest such one that an atom dropped from that side relaxed into, which can lie within the sheet, or at which the proposed paths stopped at over 0.5 Å from the middle on that side, if the way from there has the same top. A barrier is the path's top over that landing, so it leaves out the energy to get away again afterwards. The binding energy is the free atom's and the empty sheet's, less that of the deepest minimum that counts, which needn't lie on the path. A height is over the sheet's middle plane, as that lies about the atom. The solid metal is fcc Pd.", "empty_sheet": {"cell": "C69", "unstrained_lattice_constant_A": 2.455, "faces_are_alike": true, "widest_straight_channel_radius_to_the_nuclei_A": 1.91, "buckling_A": 0.0, "cell_moment_muB": {"r²SCAN+rVV10": 1.0, "HSE06+rVV10": 1.0, "rev-vdW-DF2": 1.0, "RPBE": 1.0}, "about_the_moments": "On the finer k-mesh r²SCAN+rVV10 gives the cell 0.5 μB, so these moments, and the splitting of any levels, come partly from the coarser one.", "work_function_of_the_upper_face_eV": 4.8, "about": "This is the lowest form that was found from starts near the plain cut. One whose atoms have hopped to other sites could be lower.", "largest_move_as_the_opening_relaxed_A": 0.47}, "free_atom_moment_muB": {"r²SCAN+rVV10": 0.0, "HSE06+rVV10": 0.0, "rev-vdW-DF2": 0.0, "RPBE": 0.0}, "outcome": "From above the atom relaxes as far as it does from below, so no barrier was found on the way in. What holds it back is the depth of its minimum. In r²SCAN+rVV10 the opening holds the atom 4.6 eV more tightly than the perfect sheet does, so getting away costs more than passing.", "energies": {"barrier_from_above_eV": {"r²SCAN+rVV10": 0.0}, "binding_energy_eV": {"r²SCAN+rVV10": 6.12, "HSE06+rVV10": 5.62, "rev-vdW-DF2": 5.68, "RPBE": 4.4}, "deepest_minimum_over_the_solid_metal_eV": {"r²SCAN+rVV10": -1.69}, "deepest_minimum_over_an_adatom_on_the_perfect_sheet_eV": {"r²SCAN+rVV10": -4.61, "HSE06+rVV10": -4.44, "rev-vdW-DF2": -4.38, "RPBE": -3.75}}, "agreement": {"binding_energy": "The 4 functionals span 1.72 eV (28% of r²SCAN+rVV10's value), and agree on the sign."}, "landing_from_above": {"height_A": 0.01, "nearest_neighbours_A": {"C": [2.0, 2.06, 2.06]}, "guest_hirshfeld_moment_muB": 0.0, "guest_bader_charge_e": 0.56, "sheet_bonds_opened": ["C–C from 1.81 to 2.55 Å", "C–C from 1.84 to 2.55 Å"], "largest_move_of_a_sheet_atom_A": 0.65, "cell_moment_muB": {"r²SCAN+rVV10": 0.0, "HSE06+rVV10": 0.0, "rev-vdW-DF2": 0.0, "RPBE": 0.0}, "work_function_of_the_upper_face_eV": 4.52}, "structures": {"about": "Cartesian positions in Å, from r²SCAN+rVV10, of the guest and of 24 of the sheet's atoms about its way.", "cell": [[14.728, 0.0, 0.0], [-7.364, 12.755, 0.0], [0.0, 0.0, 14.0]], "empty": ["C -1.23 2.19 0.00", "C 0.00 1.60 0.00", "C -1.24 3.63 0.00", "C 2.44 -4.03 0.00", "C 1.39 -1.63 0.00", "C 2.46 -2.60 0.00", "C 2.37 -0.11 0.00", "C 3.69 -0.62 0.00", "C 1.23 2.19 0.00", "C 2.40 1.37 0.00", "C 0.00 4.33 0.00", "C 1.24 3.63 0.00", "C 3.74 -2.02 0.00", "C 3.64 2.16 0.00", "C -3.69 -0.61 0.00", "C -2.44 -4.03 0.00", "C -3.74 -2.02 0.00", "C -2.46 -2.60 0.00", "C -2.38 -0.10 0.00", "C -3.65 2.17 0.00", "C -2.40 1.37 0.00", "C 0.00 -3.87 0.00", "C -1.38 -1.64 0.00", "C 0.00 -2.23 0.00"], "landing_from_above": ["Pd 0.00 -0.36 0.01", "C -1.20 2.33 0.00", "C 0.00 1.64 0.00", "C -1.22 3.74 0.00", "C 2.43 -4.13 0.00", "C 1.14 -2.08 0.01", "C 2.40 -2.70 0.01", "C 2.32 0.18 0.01", "C 3.56 -0.54 0.01", "C 1.20 2.33 0.00", "C 2.41 1.58 0.00", "C 0.00 4.45 0.00", "C 1.22 3.74 -0.01", "C 3.63 -1.97 0.01", "C 3.66 2.26 0.00", "C -3.56 -0.54 0.01", "C -2.43 -4.13 -0.01", "C -3.63 -1.97 0.00", "C -2.40 -2.70 0.00", "C -2.32 0.18 0.01", "C -3.66 2.26 0.01", "C -2.41 1.58 0.01", "C 0.00 -4.25 -0.01", "C -1.14 -2.08 0.00", "C 0.00 -2.87 0.00"]}, "run_times": ["relaxation with r²SCAN+rVV10 in our DFT code (2 atoms): 4 s on 8 vCPUs (AMD EPYC).", "starting structures, relaxed by the learned potential PET-MAD-S 1.6 (69 atoms): 50 s on 4 vCPUs (AMD EPYC).", "r²SCAN+rVV10 relaxations in our DFT code, with searches for lower electronic states, 23 runs (69 to 70 atoms): 84 to 296 s each on 16 vCPUs (AMD EPYC, Intel Xeon).", "a search for resting places and paths, by the learned potential PET-MAD-S 1.6 (70 atoms): 136 s on 8 vCPUs (AMD EPYC).", "single points in our DFT code, with searches for lower electronic states, by r²SCAN+rVV10, rev-vdW-DF2, RPBE, 3 runs (1 to 70 atoms): 144 to 450 s each on 16 vCPUs (AMD EPYC).", "HSE06+rVV10 single point in our DFT code, started from r²SCAN+rVV10's, with searches for lower electronic states, 3 runs (1 to 70 atoms): 21 to 24 s each on one H200.", "r²SCAN+rVV10 relaxation of the solid metal in our DFT code (1 atoms): 17 s on 8 vCPUs (AMD EPYC)."]}